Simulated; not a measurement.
{"formula": "Mg3ZrPt4", "space_group": "P4/mmm", "property": "electric field gradients and quadrupole couplings", "method": {"name": "r²SCAN", "program": "dft", "known_error": "These runs use the DFT code's usual PAW data, as the ground state did."}, "notes": ["The gradients are for atoms at rest. Vzz is the tensor's principal value of largest size. A coupling is the size of eQVzz/h, for the isotope's tabulated quadrupole moment Q (Stone, IAEA, INDC(NDS)-0833, 2021). A site's number counts its element's sites in the structure's order.", "Spin–orbit coupling is left out, which can move the gradients at and beside Pt. In our tests it moved some heavy elements' by next to nothing, and Bi's in Bi₂Se₃ by over half.", "The gradients are those of the magnetic state, whose order, uneven filling of the orbitals or slight distortion can give a site a gradient or an asymmetry that the structure's symmetry forbids. Where it makes a site's atoms differ, the largest is given. An NQR line leaves out the hyperfine field of that order, which would split it."], "caution": "Some of these results are doubtful; see the notes after them.", "values": {"sites": {"Mg1": {"Vzz_1e21_V_per_m2": -0.11, "asymmetry": 0.0, "isotope": "25Mg", "quadrupole_coupling_size_MHz": 0.507, "highest_NQR_line_MHz": 0.152}, "Mg2": {"Vzz_1e21_V_per_m2": -0.04, "asymmetry": 0.0, "isotope": "25Mg", "quadrupole_coupling_size_MHz": 0.196, "highest_NQR_line_MHz": 0.059}, "Zr": {"Vzz_1e21_V_per_m2": -3.74, "asymmetry": 0.0, "isotope": "91Zr", "quadrupole_coupling_size_MHz": 15.9, "highest_NQR_line_MHz": 4.78}, "Pt1": {"Vzz_1e21_V_per_m2": 4.82, "asymmetry": 0.0, "Vzz_axis": "along c"}, "Pt2": {"Vzz_1e21_V_per_m2": 1.78, "asymmetry": 0.0, "Vzz_axis": "along c"}}}, "structure": {"cell": {"a": 3.045, "c": 13.92}, "sites": [["Mg", "1a", 0, 0, 0], ["Mg", "2g", 0, 0, 0.2386], ["Zr", "1b", 0, 0, 0.5], ["Pt", "2h", 0.5, 0.5, 0.1196], ["Pt", "2h", 0.5, 0.5, 0.3629]], "relaxed_in": "r²SCAN", "starting_structure": "a guess, made by putting other elements into a known structure and scaling its cell"}, "ground_state": {"method": "r²SCAN", "program": "dft", "energy_above_hull_meV_per_atom": 48, "magnetic_order": "antiferromagnetic", "kind_of_order_is_decided_in_this_method": false}, "notes_on_the_results": {"notes": ["At Pt1, a coarser mesh of k-points changes the gradient by 10%.", "At Pt2, a coarser mesh of k-points changes the gradient by 6%.", "By Löwdin's projections in the DFT code, Pt1's d orbitals hold 9.41 electrons, and dxy + dx²−y² − (dxz + dyz)/2 − dz² is −0.05, with z along the axis of Vzz; Pt2's d orbitals hold 9.15 electrons, and dxy + dx²−y² − (dxz + dyz)/2 − dz² is −0.03, with z along the axis of Vzz. These counts move charge from anions to cations, so they compare only between sites with like neighbours, and to about 0.03 electron. A positive imbalance makes Vzz more positive, but uneven p orbitals, which aren't counted, often outweigh it.", "The gradient at Pt1 and Pt2 is what is left of large parts that cancel.", "At Mg1, Mg2 and Zr, a coarser mesh of k-points may change the gradient by up to a quarter, or by 0.04 × 10²¹ V/m² where it is small.", "We haven't compared a gradient at Pt1 and Pt2 with measurement, so the known error doesn't cover it.", "The remaining notes are on the crystal's structure and ground state.", "Another structure of this formula, one from Alexandria in space group Pmma, lies 41 meV per atom below the crystal.", "The magnetic order is undecided, since the lowest states are too close to rank with confidence. DFT often gives a metal weak moments that the real one lacks, so this one's may not be real."]}, "run_times": {"this_property": ["r²SCAN single point with electric field gradients (16 atoms, 900 k-points, spin-polarised): 44 s on 16 vCPUs (Intel Xeon).", "r²SCAN single point with electric field gradients on a coarser k-mesh as a check (16 atoms, 338 k-points, spin-polarised): 2.8 min on 4 vCPUs (Intel Xeon).", "r²SCAN single point (16 atoms, 338 k-points, spin-polarised): 67 s on 16 vCPUs (Intel Xeon).", "Together these used 41 vCPU-minutes."]}}